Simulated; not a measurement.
{"formula": "Li3WO4", "space_group": "P-1", "property": "relaxed structure and formation energy", "method": {"name": "r²SCAN+U (U = 3 eV on W)", "program": "dft", "known_error": "On oxides and halides with a U in our tests, it missed measured formation enthalpies by 0.03 eV per atom and volumes by 1% on average. Its competing phases and elements may have used any of our builds. Put on one zero, their energies agreed within 0.13 meV per atom in nine of ten, but about one magnetic run in fifty ended in another state."}, "notes": ["A learned potential took the relaxation's first steps, and DFT finished it. No distortion of lower symmetry was looked for, except any that an order of spins or orbitals brings, so the crystal may be unstable against one.", "The values with spin–orbit coupling rest on a further run, with no atom moved. All the others leave it out.", "The hull is built from a list of measured and predicted phases of these elements, in the same method. Most of those were relaxed by a learned potential and then loosely by DFT, which in a few left the potential's cell as it was.", "The energies of the metals with a U, and of O₂, F₂ and Cl₂, each have a shift that is fitted to measured formation enthalpies.", "A label such as Li1 counts that element's sites, in the structure's order.", "The formation energy is relative to bcc Li, W's fitted energy and O₂'s fitted energy.", "The formation energy isn't corrected for spin–orbit coupling.", "In our tests on oxides, the gap in r²SCAN with a U missed measured ones by 0.5 eV on average, and was about as often too wide as too narrow."], "caution": "Some of these results are doubtful; see the notes after them.", "values": {"formation_energy_eV_per_atom": -2.272, "energy_above_hull_meV_per_atom": 51, "band_gap_eV": 1.68, "gap_is_direct": false, "least_direct_gap_eV": 1.8, "density_g_per_cm3": 6.19, "volume_Å3_per_atom": 9.0, "magnetic_order": "none", "band_gap_with_spin_orbit_eV": 1.64, "least_direct_gap_with_spin_orbit_eV": 1.76, "dimensions_of_bonding": 3, "is_polar": false, "nearest_neighbours_Å": {"W–O": 1.84, "Li–O": 1.96}, "neighbours": {"Li1": "6 O at 2.00 to 2.32 Å [LiO₆ octahedron, uneven bonds, angles 80 to 99°]", "Li2": "6 O at 2.05 to 2.24 Å [LiO₆ octahedron, angles 78 to 100°]", "Li3": "6 O (5 at 1.96 to 2.15 and 1 at 2.43 Å) [LiO₆ octahedron, uneven bonds, angles 80 to 102°]", "W": "6 O at 1.84 to 2.13 Å and 1 W at 2.65 Å [WO₆ octahedron, uneven bonds, angles 77 to 99°]", "O1": "2 W at 1.97 and 2.13 Å and 4 Li at 2.05 to 2.43 Å", "O2": "1 W at 1.94 Å and 5 Li at 1.96 to 2.07 Å", "O3": "1 W at 1.84 Å and 5 Li at 2.01 to 2.32 Å", "O4": "2 W at 1.97 and 2.11 Å and 4 Li at 2.00 to 2.16 Å"}, "shortest_distances_of_other_pairs_Å": {"Li–Li": 2.63, "Li–W": 2.81}, "lowest_mixture_of_other_formulas": [{"formula": "Li4WO5", "space_group": "P-1", "share_of_atoms": 0.833, "formation_energy_eV_per_atom": -2.373, "structure_is_by_analogy": true}, {"formula": "Li2WO4", "space_group": "I4_1/amd", "share_of_atoms": 0.146, "formation_energy_eV_per_atom": -2.369, "structure_is_from": "the Materials Project"}, {"formula": "W", "share_of_atoms": 0.021}], "energy_above_that_mixture_meV_per_atom": 51}, "structure": {"cell": {"a": 5.041, "b": 5.267, "c": 5.822, "alpha": 88.75, "beta": 88.81, "gamma": 68.76}, "sites": [["Li", "2i", 0.2303, 0.4888, 0.1087], ["Li", "2i", 0.2308, 0.0077, 0.8928], ["Li", "2i", 0.2563, 0.0249, 0.361], ["W", "2i", 0.2753, 0.511, 0.6279], ["O", "2i", 0.0096, 0.7049, 0.3848], ["O", "2i", 0.0222, 0.7423, 0.857], ["O", "2i", 0.4785, 0.2624, 0.8449], ["O", "2i", 0.4905, 0.758, 0.6301]], "relaxed_in": "r²SCAN+U (U = 3 eV on W)", "before_relaxation": {"source": "a calculated one from the Alexandria database", "space_group": "P2/c", "cell": {"a": 5.257, "b": 5.984, "c": 5.26, "beta": 110.03}, "sites": [["Li", "2e", 0, 0.0911, 0.25], ["Li", "2e", 0, 0.6353, 0.25], ["Li", "2f", 0.5, 0.877, 0.25], ["W", "2f", 0.5, 0.3545, 0.25], ["O", "4g", 0.2527, 0.1442, 0.016], ["O", "4g", 0.2774, 0.3854, 0.5044]]}}, "notes_on_the_results": {"notes": ["The crystal's relaxation began in space group P2/c with 16 atoms in the primitive cell, and didn't keep that symmetry.", "Through its 6 O, Li1 shares edges with 8 Li and 4 W, and corners with 6 Li (Li–O–Li 165 to 172°). Through its 6 O, Li2 shares edges with 10 Li and 2 W, and corners with 2 Li (Li–O–Li 165 to 167°) and 4 W. Through its 6 O, Li3 shares edges with 8 Li and 4 W, and corners with 4 Li (Li–O–Li 167 to 172°) and 2 W. Through its 6 O, W shares edges with 10 Li and 2 W, and corners with 6 Li.", "Another structure of this formula, one from Alexandria in space group P2/c, lies 16 meV per atom above the crystal.", "The lowest calculated mixture of competing phases rests on the fitted energy of W, with which that metal's compounds are usually off by 0.1 eV for each of its atoms, and seldom by over 0.3. Alloys and other metal-rich compounds of W are left out in r²SCAN+U, and one of them might lower the mixture.", "No lower state came from starting with parallel or opposed spins.", "Occupations of the d shells' natural orbitals, out of 1 for each spin, with U = 3 eV on W: W, 0.62, 0.38, 0.35, 0.31, 0.30 in both spins.", "The band gap is indirect, from the zone-boundary point k = (0, 0, 0.5) to a point near k = (0.2, 0.21, 0). The least direct gap lies at a point near k = (0.02, 0.11, 0.06). Here k is in the reciprocal axes of the conventional cell.", "A U works against bonds between atoms of Mo or W, and favours moments in their place. In our tests on real crystals that kept such bonds, the U raised the energies above the hull of four oxides of the type A₂Mo₃O₈ by 90 to 125 meV per atom, but those of two other oxides by under 40. There are such bonds in this crystal, whose energy above the hull may therefore be much too high, unless the competing phases have them too."]}, "run_times": {"relaxation_and_ground_state": ["The learned potential PET-MAD, first guess at the structure, which DFT may not use (16 atoms): 11 s on 4 vCPUs (Intel Xeon).", "r²SCAN+U single point, 15 runs (16 atoms): from 10 s (60 k-points, light settings) to 39 s (64 k-points, spin-polarised, light settings) on 4 vCPUs (Intel Xeon), summing to 5.3 min.", "r²SCAN+U single point, 44 runs: from 4 s (32 atoms, 32 k-points, spin-polarised, light settings) to 1.9 min (32 atoms, 108 k-points, spin-polarised, light settings) on 16 vCPUs, summing to 17 min.", "r²SCAN+U relaxation, 11 runs: from 8 s (16 atoms, 64 k-points, spin-polarised, 6 steps) to 3.1 min (32 atoms, 36 k-points, spin-polarised, 16 steps) on 16 vCPUs, summing to 17 min.", "r²SCAN+U search for the lowest filling of the orbitals (16 atoms, 3×3×3 k-mesh, spin-polarised, light settings): 2.5 min on 4 vCPUs (Intel Xeon).", "r²SCAN+U single point with band energies, 2 runs (16 atoms, 280 k-points): 14 s (bands at 46 k-points) and 15 s (bands at 197 k-points) on 16 vCPUs (Intel Xeon).", "r²SCAN+U+SOC single point with band energies (16 atoms, 48 k-points, bands at 14 k-points): 12 s on 16 vCPUs (Intel Xeon).", "Together these used 9.6 vCPU-hours."]}}